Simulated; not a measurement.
{"reaction": "CuCl(vtms) → CuCl + SiMe3(vinyl)", "what": "Loss of vtms from chloro(vinyltrimethylsilane)copper as a neutral molecule, in the gas", "ligands": {"vtms": "vinyltrimethylsilane"}, "about": "Each species is calculated as one uncharged molecule in vacuum, in its lowest form found, whatever its form in a real solid, liquid or vapour. Molecules are chosen to fill series, and some have never been made.", "series": ["Loss of vtms from MCl(vtms) as a neutral molecule, in the gas", "Loss of L from CuClL as a neutral molecule, in the gas", "Loss of vtms from Cu(vtms)Z as a neutral molecule, in the gas"], "method": {"program": "The DFT code, in Gaussian basis sets, with all electrons and scalar relativity (X2C).", "structures": "Shapes, conformers and spins were searched with the learned potential OrbMol-v2. The lowest few of each spin were then relaxed in PBE0-D3(BJ), which also gave the harmonic vibrations. That used x2c-TZVPPall on C and H, and the energies' basis on other atoms.", "energies": "Single points on those structures, each with a search for lower electronic states, in x2c-TZVPPall (quadruple zeta from K on) with added diffuse functions, and with no counterpoise correction. Open shells are unrestricted, and so is a singlet where that lowers it. Each species has the spin that is lowest in ωB97M-V, which is the main method. ωB97M(2) is a double hybrid. Its second-order term can fail badly for a partly filled d shell, above all in the first row.", "CCSD(T)": "On restricted Hartree–Fock orbitals, in x2c-TZVPPall, plus MP2's change on going to x2c-QZVPPall with added diffuse functions. Hf to Hg instead have cc-pwCVTZ-PP and cc-pwCVQZ-PP, with core potentials. The valence is correlated, with any shells just under it, and the rest is frozen. It isn't extrapolated to a complete basis.", "thermal_terms": "An ideal gas at 1 bar, of rigid rotors with PBE0-D3(BJ)'s unscaled harmonic vibrations. The entropy of modes under about 100 cm⁻¹ is damped by Grimme's formula. Only one conformer counts, so entropies and free energies of floppy molecules are rough. All the methods share these terms, and the spin–orbit shift.", "charges_and_bond_orders": "Intrinsic charges and spin populations come from the DFT code's own form of intrinsic atomic orbitals, and bond orders are Wiberg–Mayer indices in similar orbitals.", "spin_orbit_coupling": "Only degenerate radicals' first-order lowering is counted, from their PBE0 orbitals, or for a free atom from the DFT code's built-in PBE atom."}, "check_against_measurements": "On 25 measured binding enthalpies of neutral ligands (mostly CO on transition metals, and amines and ethers on group 13), ωB97M-V is off by a mean of 13 kJ/mol (12%), and misses the marks that were set beforehand. Its changes between like molecules are 52% off, and 23 of the 27 clear ones have the right sign. The other methods' mean errors are PBE0-D3(BJ) 14% (a miss), r²SCAN-D4 17% (a miss), ωB97M(2) 27% (a miss), CCSD(T) 9.9% on 18. CCSD(T)'s leaves out 2 cases with a free Cu atom or opposed spins, withheld by a rule made after this check showed that such values can be far off.", "check_of_the_search": "Of 139 random reactions that were searched again, with 2.5 times the effort and other random starts, 0 of 263 species and 2 of 32 saddles came out over 4 kJ/mol lower. The largest fall in a barrier was 41 kJ/mol (13%). The reaction enthalpies moved by a mean of 0.1 kJ/mol (0.04%). That leaves out 1 whose repeat hadn't ended.", "doubts": ["Some of these results are doubtful; see the notes after them."], "products_less_reactants": {"enthalpy_at_298_K_kJ_per_mol": {"ωB97M-V": 165.4, "PBE0-D3(BJ)": 179.8, "r²SCAN-D4": 213.9, "ωB97M(2)": 200.5, "CCSD(T)": 198.5}, "agreement": "The 5 values agree on its sign. They span 49 kJ/mol, or 29% of ωB97M-V's.", "its_parts_kJ_per_mol": {"ωB97M-V electronic energy": 170.0, "spin–orbit shift": 0.0, "PBE0-D3(BJ) zero-point energy": -5.4, "heating to 298 K": 0.8}, "PBE0-D3(BJ)_entropy_at_298_K_J_per_mol_K": 154, "ωB97M-V_Gibbs_energy_at_1_bar_kJ_per_mol": {"298 K": 119, "500 K": 86, "700 K": 54}, "D3(BJ)_dispersion's_part_of_PBE0's_value_kJ_per_mol": 13.6}, "the_broken_bond_in_PBE0-D3(BJ)": {"ligand": "vtms", "binds": "by 2 of its 2 possible donor atoms", "distances_Å": {"Cu–C": [2.012, 2.021]}, "sum_of_those_bonds'_orders": 0.63, "ligand's_intrinsic_charge_e": -0.05, "ligand's_Bader_charge_e": 0.06, "electronic_energy_to_part_the_unrelaxed_fragments_kJ_per_mol": 196, "their_relaxation_afterwards_kJ_per_mol": {"the rest": 0, "the ligand": -11}}, "ceilings_on_the_rate": {"method": "A rough ceiling, as no path was searched: the equilibrium constant, times the rate at which the two products would rejoin if every collision of hard spheres 5 Å across did so, and at most kT/h. A barrier to rejoining, a change of spin or the need to line up makes the real rate lower, perhaps by powers of ten. It's the forward rate alone, in the high-pressure limit, so a small molecule at a reactor's pressure can be far slower, and a surface far faster. The rates aren't checked against measurements, and an error of 10 kJ/mol changes one 8-fold at 300 °C. The methods share their entropies, whose error can be tenfold too, and isn't in the spread.", "200 °C": {"log10_of_the_rate_per_s": {"ωB97M-V": -0.3, "PBE0-D3(BJ)": -1.9, "r²SCAN-D4": -5.6, "ωB97M(2)": -4.2, "CCSD(T)": -3.9}, "spread_across_methods_in_powers_of_ten": 5.4, "in_ωB97M-V": {"set_by": "the products' parting", "ΔH_kJ_per_mol": 164, "log10_of_the_prefactor_of_exp(−ΔH/RT)_per_s": 17.8}}, "300 °C": {"log10_of_the_rate_per_s": {"ωB97M-V": 2.9, "PBE0-D3(BJ)": 1.6, "r²SCAN-D4": -1.5, "ωB97M(2)": -0.3, "CCSD(T)": -0.1}, "spread_across_methods_in_powers_of_ten": 4.4, "in_ωB97M-V": {"set_by": "the products' parting", "ΔH_kJ_per_mol": 163, "log10_of_the_prefactor_of_exp(−ΔH/RT)_per_s": 17.7}}, "400 °C": {"log10_of_the_rate_per_s": {"ωB97M-V": 5.1, "PBE0-D3(BJ)": 4.0, "r²SCAN-D4": 1.4, "ωB97M(2)": 2.4, "CCSD(T)": 2.6}, "spread_across_methods_in_powers_of_ten": 3.8, "in_ωB97M-V": {"set_by": "the products' parting", "ΔH_kJ_per_mol": 162, "log10_of_the_prefactor_of_exp(−ΔH/RT)_per_s": 17.7}}}, "species": [{"species": "CuCl(vtms)", "name": "chloro(vinyltrimethylsilane)copper", "formula": "C5H12ClCuSi", "spin": "singlet", "starts_relaxed": {"by the learned potential": 48, "by DFT, until clearly higher": 1}, "in_PBE0-D3(BJ)": {"bonds_to_the_centre": [{"ligand": "Cl", "count": 1, "distances_Å": {"Cu–Cl": 2.073}, "bond_order": 0.53, "relaxed_force_constant_N_per_m": 224, "ligand's_intrinsic_charge_e": -0.67}, {"ligand": "vtms", "count": 1, "binds": "by 2 of its 2 possible donor atoms", "distances_Å": {"Cu–C": [2.012, 2.021]}, "sum_of_those_bonds'_orders": 0.63, "ligand's_intrinsic_charge_e": -0.05}], "angles_degrees": {"Cl–Cu–vtms": [176]}, "centre's_charge_e": {"intrinsic": 0.72, "Bader": 0.58}, "dipole_moment_D": 5.94, "highest_filled_level_eV": -7.28, "orbital_gap_eV": 5.4, "zero_point_energy_kJ_per_mol": 410.1, "entropy_at_298_K_J_per_mol_K": 477, "strongest_harmonic_infrared_bands_[cm⁻¹,km/mol]": [[861, 134], [869, 174], [1273, 36], [1282, 56], [3131, 34]], "atoms_Å": "Cu 0.000 0.000 0.000; Cl 0.347 1.951 0.609; C -0.105 -1.694 -1.096; C -0.400 -1.959 0.218; Si 0.836 -2.527 1.534; C 2.568 -2.244 0.891; C 0.522 -1.546 3.091; C 0.523 -4.348 1.829; H 0.906 -1.797 -1.479; H -0.882 -1.574 -1.846; H -1.459 -2.005 0.478; H 2.756 -2.796 -0.032; H 3.298 -2.582 1.630; H 2.756 -1.184 0.704; H -0.508 -1.669 3.434; H 0.698 -0.480 2.932; H 1.183 -1.883 3.893; H 0.687 -4.932 0.921; H 1.196 -4.728 2.602; H -0.502 -4.525 2.165"}}, {"species": "CuCl", "name": "copper monochloride", "formula": "ClCu", "spin": "singlet", "spins_tried": ["singlet", "triplet"], "starts_relaxed": {"by the learned potential": 14, "by DFT, until clearly higher": 2}, "in_PBE0-D3(BJ)": {"bonds_to_the_centre": [{"ligand": "Cl", "count": 1, "distances_Å": {"Cu–Cl": 2.05}, "bond_order": 0.71, "relaxed_force_constant_N_per_m": 229, "ligand's_intrinsic_charge_e": -0.6}], "centre's_charge_e": {"intrinsic": 0.6, "Bader": 0.56}, "dipole_moment_D": 4.89, "highest_filled_level_eV": -7.52, "orbital_gap_eV": 4.52, "zero_point_energy_kJ_per_mol": 2.5, "entropy_at_298_K_J_per_mol_K": 237, "strongest_harmonic_infrared_bands_[cm⁻¹,km/mol]": [[414, 19]], "atoms_Å": "Cu 0.000 0.000 0.000; Cl -1.298 -1.571 -0.228"}}, {"species": "SiMe3(vinyl)", "name": "vinyltrimethylsilane", "formula": "C5H12Si", "smiles": "C=C[Si](C)(C)C", "spin": "singlet"}], "notes_on_the_results": {"doubts": ["ωB97M-V's reaction energy is 33 kJ/mol below CCSD(T)'s 203 (both electronic), so the main value is unsure."]}, "run_times": ["search over shapes, conformers and spins, with the learned potential OrbMol-v2, 3 runs (2 to 20 atoms): 16 to 76 s each on 4 vCPUs (AMD EPYC, Intel Xeon).", "PBE0-D3(BJ) relaxations and vibrations, in the DFT code, 2 runs (18 to 20 atoms): 46 to 180 s each on 8 vCPUs (AMD EPYC).", "single points in four functionals, with PBE0's charges and bond orders, in the DFT code, 2 runs (18 to 20 atoms): 44 to 128 s each on 8 vCPUs (AMD EPYC).", "PBE0-D3(BJ) relaxations and vibrations, in the DFT code (2 atoms): 40 s on 4 vCPUs (AMD EPYC).", "single points in four functionals, with PBE0's charges and bond orders, in the DFT code (2 atoms): 79 s on 4 vCPUs (AMD EPYC).", "CCSD(T) in a triple-zeta basis, and MP2 in a quadruple-zeta one, in the DFT code (20 atoms): 407 s on 32 vCPUs (AMD EPYC).", "CCSD(T) in a triple-zeta basis, and MP2 in a quadruple-zeta one, in the DFT code (2 atoms): 8 s on 4 vCPUs (AMD EPYC).", "CCSD(T) in a triple-zeta basis, and MP2 in a quadruple-zeta one, in the DFT code (18 atoms): 98 s on 16 vCPUs (AMD EPYC).", "PBE0-D3(BJ) single points of the two unrelaxed fragments, in the DFT code (2 atoms): 16 s on 4 vCPUs (AMD EPYC)."]}